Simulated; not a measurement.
{"formula": "Zr4FeNiAs2", "space_group": "Pm", "property": "relaxed structure and formation energy", "method": {"name": "r²SCAN", "program": "dft", "known_error": "On magnetic metals in our tests, it missed measured formation enthalpies by 0.08 eV per atom and volumes by 2% on average. Its competing phases and elements may have used any of our builds. Put on one zero, their energies agreed within 0.13 meV per atom in nine of ten, but about one magnetic run in fifty ended in another state."}, "notes": ["A learned potential took the relaxation's first steps, and DFT finished it. No distortion of lower symmetry was looked for, except any that an order of spins or orbitals brings, so the crystal may be unstable against one.", "The hull is built from a list of measured and predicted phases of these elements, in the same method. Most of those were relaxed by a learned potential and then loosely by DFT, which in a few left the potential's cell as it was.", "In our tests the cohesive energies of 22 transition metals missed by 0.4 eV per atom on average, and a compound carries its elements' errors in proportion.", "The states at the Fermi level are averaged over about 0.1 eV.", "A label such as Zr1 counts that element's sites, in the structure's order.", "Our list of phases has no other structure of this formula, so none was compared.", "r²SCAN puts the magnetic metals Cr, Fe and Co too low in energy beside many of their compounds, so one that has been made can seem unstable, most of all where that element is among its competing phases. In our tests, the formation energies of CoSb, Co₂P, Zr₂Co, HfCo₂, FeGe, FeSi and Cr₃Si lay about 0.1 to 0.2 eV per atom above measured ones, but those of Pt's alloys with Cr or Fe (CrPt₃, FePt, FePt₃ and Fe₃Pt) lay about as far below.", "r²SCAN can give a metal moments that are too large, or that the real one lacks, and can choose the wrong order."], "caution": "Some of these results are doubtful; see the notes after them.", "structure": {"cell": {"a": 5.372, "b": 3.719, "c": 7.622, "beta": 110.08}, "sites": [["Zr", "1a", 0, 0, 0], ["Zr", "1a", 0.4718, 0, 0.483], ["Zr", "1b", 0.0643, 0.5, 0.6452], ["Zr", "1b", 0.5426, 0.5, 0.1292], ["Fe", "1a", 0.3911, 0, 0.8585], ["Ni", "1b", 0.1363, 0.5, 0.2768], ["As", "1a", 0.9063, 0, 0.3534], ["As", "1b", 0.6356, 0.5, 0.7751]], "relaxed_in": "r²SCAN", "before_relaxation": {"source": "a calculated one from the Open Quantum Materials Database", "space_group": "Pm", "cell": {"a": 5.374, "b": 3.735, "c": 7.567, "beta": 110.26}, "sites": [["Zr", "1a", 0, 0, 0], ["Zr", "1a", 0.4712, 0, 0.4883], ["Zr", "1b", 0.0734, 0.5, 0.6591], ["Zr", "1b", 0.535, 0.5, 0.1247], ["Fe", "1a", 0.3969, 0, 0.868], ["Ni", "1b", 0.131, 0.5, 0.2783], ["As", "1a", 0.9067, 0, 0.3597], ["As", "1b", 0.634, 0.5, 0.7782]]}}, "values": {"formation_energy_eV_per_atom": -0.812, "energy_above_hull_meV_per_atom": 67, "cohesive_energy_eV_per_atom": 5.54, "band_gap_eV": 0.0, "states_at_fermi_level_per_eV_per_atom": 0.56, "unenhanced_sommerfeld_coefficient_mJ_per_K2_per_mol_of_atoms": 1.32, "density_g_per_cm3": 7.31, "volume_Å3_per_atom": 17.88, "magnetic_order": "antiferromagnetic", "kind_of_order_is_decided_in_this_method": true, "net_moment_μB_per_formula_unit": 0.0, "dimensions_of_bonding": 3, "is_polar": true, "nearest_neighbours_Å": {"Ni–As": 2.41, "Fe–As": 2.48, "Zr–Fe": 2.67, "Zr–Ni": 2.69}, "neighbours": {"Zr1": "2 Fe at 2.67 and 3.07 Å, 2 Ni at 2.72 Å, 3 As (2 at 2.81 and 1 at 2.90 Å) and 9 Zr at 3.31 to 3.72 Å", "Zr2": "2 Ni at 2.69 Å, 4 As (2 at 2.80, 1 at 2.83 and 1 at 2.85 Å), 1 Fe at 3.04 Å and 9 Zr at 3.40 to 3.72 Å", "Zr3": "2 Fe at 2.69 Å, 4 As (3 at 2.80 and 1 at 2.88 Å), 1 Ni at 2.96 Å and 9 Zr at 3.40 to 3.72 Å", "Zr4": "2 Fe at 2.69 Å, 2 Ni at 2.78 and 3.00 Å, 3 As (2 at 2.81 and 1 at 2.91 Å) and 9 Zr at 3.31 to 3.72 Å", "Fe": "2 As at 2.48 Å and 7 Zr (5 at 2.67 to 2.69 and 2 at 3.04 to 3.07 Å)", "Ni": "2 As at 2.41 Å (101° apart) and 7 Zr at 2.69 to 3.00 Å", "As1": "2 Ni at 2.41 Å (101° apart) and 7 Zr at 2.80 to 2.90 Å", "As2": "2 Fe at 2.48 Å (97° apart) and 7 Zr at 2.80 to 2.91 Å"}, "shortest_distances_of_other_pairs_Å": {"Fe–Fe": 3.72, "Ni–Ni": 3.72}, "lowest_mixture_of_other_formulas": [{"formula": "Zr2NiAs", "space_group": "P2_1/m", "share_of_atoms": 0.5, "formation_energy_eV_per_atom": -0.933, "structure_is_by_analogy": true}, {"formula": "Zr3As2", "space_group": "Pnma", "share_of_atoms": 0.312, "formation_energy_eV_per_atom": -1.201, "structure_is_from": "the Materials Project"}, {"formula": "ZrFe2", "space_group": "Fd-3m", "share_of_atoms": 0.188, "formation_energy_eV_per_atom": -0.199, "structure_is_from": "the Materials Project"}], "energy_above_that_mixture_meV_per_atom": 67}, "notes_on_the_results": {"notes": ["Through their 3 As, Zr1 and Zr4 each share edges with 3 Zr, and corners with 12 Zr (Zr–As–Zr 74 to 152°). Through their 4 As, Zr2 and Zr3 each share edges with 5 Zr, and corners with 14 Zr (Zr–As–Zr 74 to 152°). That count leaves out Fe and Ni.", "The formation energy is relative to ω-Zr (lower in r²SCAN than its usual form), ferromagnetic bcc Fe, ferromagnetic fcc Ni and black As (not its usual form).", "In its magnetic order, a distortion shifts atoms by up to 0.04 Å, which is averaged out in the structure that is given."]}, "run_times": {"relaxation_and_ground_state": ["The learned potential PET-OMat, first guess at the structure, which DFT may not use (8 atoms): 8 s on 4 vCPUs (AMD EPYC).", "r²SCAN single point, 2 runs (8 atoms): 21 s (72 k-points, spin-polarised) and 21 s (320 k-points, light settings) on 4 vCPUs (AMD EPYC).", "r²SCAN single point, 28 runs (spin-polarised): from 14 s (8 atoms, 336 k-points, light settings) to 2.6 min (32 atoms, 192 k-points) on 16 vCPUs (AMD EPYC), summing to 19 min.", "r²SCAN relaxation, 6 runs: from 18 s (8 atoms, 270 k-points, 6 steps) to 2.7 min (32 atoms, 80 k-points, spin-polarised, 5 steps) on 16 vCPUs (AMD EPYC), summing to 5.9 min.", "r²SCAN single point with band energies (32 atoms, 192 k-points, bands at 146 k-points, spin-polarised): 5.2 min on 16 vCPUs (AMD EPYC).", "Together these used 8.1 vCPU-hours."]}}